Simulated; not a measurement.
{"formula": "La2YGe2", "space_group": "C2/m", "property": "Bader charges", "method": {"name": "r²SCAN, with Bader's analysis of the density", "program": "our DFT code", "known_error": "In our tests on over 100 crystals, our DFT code's and VASP's mean charges of an element differed by 0.01 e in the median, and by about 0.3 e at most, in perchlorates, where our DFT code's match a calculation with all the electrons."}, "notes": ["Sites are numbered by element in the order of the structure's list, and are given only where an element's atoms differ by 0.05 e or more.", "A Bader charge is not an oxidation state: in a salt it's usually smaller, and in an alloy it also counts how the atoms share the space.", "Our own script averages the atoms' charges, and gives any maximum of the density on a bond between two like atoms of a non-metal or metalloid to those atoms.", "The remaining notes are on the crystal's structure and ground state.", "r²SCAN can give a metal moments that are too large, or that the real one lacks, and can choose the wrong order."], "caution": "Some of these results are doubtful; see the notes after them.", "structure": {"cell": {"a": 12.872, "b": 4.457, "c": 11.248, "beta": 118.38}, "sites": [["La", "4i", 0.0196, 0, 0.1875], ["La", "4i", 0.1766, 0, 0.5961], ["Y", "4i", 0.2789, 0, 0.1305], ["Ge", "4i", 0.3838, 0, 0.9428], ["Ge", "4i", 0.4896, 0, 0.6113]], "relaxed_in": "r²SCAN", "starting_structure": "a calculated one from the Alexandria database"}, "values": {"mean_charges_e": null}, "ground_state": {"method": "r²SCAN", "program": "our DFT code", "energy_above_hull_meV_per_atom": 96, "magnetic_order": "antiferromagnetic"}, "notes_on_the_results": {"notes": ["A run for this analysis departs from the ground state's: a moment differs by 0.27 μB. So one of the two isn't converged, or they are in different states. For that reason its figures, which follow, don't count as the crystal's values.", "Bader charges, in e, as each element's mean: La +1.09, Y +1.31 and Ge −1.75.", "Where an element's atoms differ, their charges by site are: La1 +1.02, La2 +1.16, Ge1 −1.88 and Ge2 −1.61.", "The atoms' regions have mean volumes, in Å³, of: La 28.8, Y 19.2 and Ge 32.5.", "The remaining notes are on the crystal's structure and ground state.", "Another structure of this formula, one from Alexandria in space group P4/mbm, lies 57 meV per atom below the crystal."]}, "run_times": {"this_property": ["Our DFT code, r²SCAN single point with Bader charges, 2 runs (20 atoms, 192 k-points, spin-polarised): 5.6 to 8.2 min each on 16 vCPUs (Intel Xeon)."]}}